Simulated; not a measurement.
{"formula": "WPd4Pt4", "space_group": "I4/mmm", "property": "relaxed structure and formation energy", "method": {"name": "r²SCAN", "program": "dft", "known_error": "On alloys and other crystals with few anions or none in our tests, it missed measured formation enthalpies by 0.05 eV per atom and volumes by 1.5% on average. Its competing phases and elements may have used any of our builds. Put on one zero, their energies agreed within 0.13 meV per atom in nine of ten, but about one magnetic run in fifty ended in another state."}, "notes": ["A learned potential took the relaxation's first steps, and DFT finished it. No distortion of lower symmetry was looked for, except any that an order of spins or orbitals brings, so the crystal may be unstable against one.", "The values with spin–orbit coupling rest on a further run, with no atom moved. All the others leave it out.", "The hull is built from a list of measured and predicted phases of these elements, in the same method. Most of those were relaxed by a learned potential and then loosely by DFT, which in a few left the potential's cell as it was.", "In our tests the cohesive energies of 22 transition metals missed by 0.4 eV per atom on average, and a compound carries its elements' errors in proportion.", "The states at the Fermi level are averaged over about 0.1 eV.", "The formation energy is relative to bcc W, fcc Pd (ferromagnetic in r²SCAN, unlike the real metal; the moments lower that metal by about 10 meV per Pd atom) and fcc Pt.", "Our list of phases has no other structure of this formula, so none was compared."], "structure": {"cell": {"a": 8.328, "c": 3.916}, "sites": [["W", "2a", 0, 0, 0], ["Pd", "8i", 0.3292, 0, 0], ["Pt", "8h", 0.3384, 0.3384, 0]], "relaxed_in": "r²SCAN", "before_relaxation": {"source": "a calculated one from the Alexandria database", "space_group": "I4/mmm", "cell": {"a": 8.399, "c": 3.95}, "sites": [["W", "2a", 0, 0, 0], ["Pd", "8i", 0.329, 0, 0], ["Pt", "8h", 0.3385, 0.3385, 0]]}}, "values": {"formation_energy_eV_per_atom": -0.179, "energy_above_hull_meV_per_atom": 0, "cohesive_energy_eV_per_atom": 5.41, "band_gap_eV": 0.0, "states_at_fermi_level_per_eV_per_atom": 0.94, "unenhanced_sommerfeld_coefficient_mJ_per_K2_per_mol_of_atoms": 2.22, "density_g_per_cm3": 16.99, "volume_Å3_per_atom": 15.09, "magnetic_order": "none", "formation_energy_with_spin_orbit_eV_per_atom": -0.169, "band_gap_with_spin_orbit_eV": 0.0, "states_at_fermi_level_with_spin_orbit_per_eV_per_atom": 0.91, "dimensions_of_bonding": 3, "is_polar": false, "nearest_neighbours_Å": {"Pt–Pt": 2.69, "W–Pt": 2.73, "W–Pd": 2.74}, "neighbours": {"W": "8 Pt at 2.73 Å and 4 Pd at 2.74 Å [cuboctahedron]", "Pd": "1 W at 2.74 Å, 6 Pt (4 at 2.76 and 2 at 2.82 Å) and 5 Pd (4 at 2.81 and 1 at 2.85 Å) [cuboctahedron]", "Pt": "4 Pt (2 at 2.69 and 2 at 2.86 Å), 2 W at 2.73 Å and 6 Pd (4 at 2.76 and 2 at 2.82 Å) [cuboctahedron]"}, "shortest_distances_of_other_pairs_Å": {"W–W": 3.92}, "lowest_mixture_of_other_formulas": [{"formula": "WPd5Pt6", "space_group": "Immm", "share_of_atoms": 0.485, "formation_energy_eV_per_atom": -0.165, "structure_is_by_analogy": true}, {"formula": "WPd6Pt2", "space_group": "C2/m", "share_of_atoms": 0.364, "formation_energy_eV_per_atom": -0.153, "structure_is_from": "Alexandria"}, {"formula": "WPt4", "space_group": "I4/m", "share_of_atoms": 0.151, "formation_energy_eV_per_atom": -0.276, "structure_is_by_analogy": true}], "energy_above_that_mixture_meV_per_atom": -1}, "notes_on_the_results": {"notes": ["The relaxed crystal is itself among the listed phases, one from Alexandria.", "No lower state came from starting with parallel or opposed spins."]}, "run_times": {"relaxation_and_ground_state": ["The learned potential PET-MAD, first guess at the structure, which DFT may not use (9 atoms): 13 s on 4 vCPUs (AMD EPYC).", "r²SCAN single point, 12 runs (9 atoms): from 10 s (320 k-points, light settings) to 34 s (320 k-points, spin-polarised, light settings) on 4 vCPUs (AMD EPYC), summing to 3.4 min.", "r²SCAN single point, 6 runs (spin-polarised, light settings): from 10 s (18 atoms, 160 k-points) to 34 s (18 atoms, 180 k-points) on 16 vCPUs, summing to 96 s.", "r²SCAN relaxation (9 atoms, 320 k-points, 5 steps): 19 s on 4 vCPUs (AMD EPYC).", "r²SCAN single point with band energies (9 atoms, 320 k-points, bands at 159 k-points): 9 s on 16 vCPUs (AMD EPYC).", "r²SCAN single point with density of states (9 atoms, 192 k-points, 1,536-point k-mesh for the density of states): 24 s on 4 vCPUs (AMD EPYC).", "r²SCAN+SOC single point with density of states (9 atoms, 192 k-points, 1,536-point k-mesh for the density of states): 26 s on 16 vCPUs (AMD EPYC).", "Together these used 52 vCPU-minutes."]}}